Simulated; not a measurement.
{"material": "amorphous SiO₂/largely crystalline HfO₂ with an oxide layer of 50% La and 50% Pa", "family": "dipole layers between amorphous silica and largely crystalline hafnia", "design": {"dopant": "La", "codopant": "Pa", "share": 50}, "added_cations_1e14_per_cm2": {"La": 3.63, "Pa": 3.63}, "method": "Learned potentials made this structure. NEP89 quenched the two films, and PET-MAD relaxed them, and then, with every mass set to 25 u, melted the middle of the stack at 5000 K, held it at 3200 K for 4.5 ps, cooled it to 1400 K in 9 ps and then to 100 K, and relaxed it. r²SCAN at 500 eV (PAW, Γ point, dipole correction) then relaxed it for up to 12 steps, towards 0.12 eV/Å. Atoms tagged 0 stayed where the potentials put them, and those tagged 2 moved as one body. The undoped stacks' and crystalline oxides' values were calculated beforehand in the DFT code, with the same PAW files. A threshold shift is the vacuum step of a blank, which is the same stack with a layer of HfO₂, less this stack's.", "check_against_measurements": "This method missed its check: for six elements, differences between mean shifts were 0.32 V off, where 0.25 was allowed and predicting no change gives 0.44. That supports a large change's direction, and not its size. The other quantities are unchecked. No measured shift was compared for Pa.", "limits": "There is no silicon channel, gate metal or fixed charge, and the layer was put at the interface by hand. The potentials have no explicit long-range electrostatics. PET-MAD's energies favour large dipoles more than r²SCAN's do, so it probably exaggerates differences between layers. The slab's free faces can set its gap. The melt's height is fixed by an assumed volume for each oxide, which the added thickness mostly repeats.", "note": "This is one small glass. Its step scatters from glass to glass by 0.6 to 1.2 V, depending on the layer, so only the mean of many is a prediction. A state's shares are as the DFT code divides it among the atoms, and another division would give other shares.", "zero_of_the_shifts": "The blank only adds HfO₂ to HfO₂, which should shift nothing, yet its vacuum step lies 0.26 ± 0.05 V from that of the stack with no layer, for an unknown cause. So the zero of these shifts is unsure by about that much, and those from the blank were mostly more negative than the measured ones.", "threshold_shift_of_all_cells_V": {"mean": -0.387, "standard_error": 0.07, "cells": 128, "mean_from_the_stack_with_no_layer": -0.122}, "r2SCAN": {"vacuum_step_hafnia_less_silica_eV": -1.336, "slab_gap_eV": 2.888, "highest_filled_state_shares": {"O": 0.95, "Si": 0.0, "Hf": 0.05, "Pa": 0.0, "La": 0.0}, "lowest_empty_state_shares": {"O": 0.11, "Si": 0.0, "Hf": 0.0, "Pa": 0.88, "La": 0.01}, "threshold_shift_V": -0.087, "largest_force_left_eV_per_angstrom": 0.117, "dopants": {"La": {"effective_coordination_number": 4.95, "oxygen_bond_angstrom": 2.405, "share_of_its_oxygens_on_Si": 0.52, "share_of_its_oxygens_on_Hf": 0.43}, "Pa": {"effective_coordination_number": 5.32, "oxygen_bond_angstrom": 2.174, "share_of_its_oxygens_on_Si": 0.3, "share_of_its_oxygens_on_Hf": 0.6}}, "Si_O_Si_bridges": 41, "oxygens_on_one_Si": 14, "O_O_bonds": 0}, "structure_from_the_learned_potentials": {"cell_angstrom": [10.5, 10.5, 30.0], "elements": "O O Si O O O O O O Si Si O Si Si Si O O O Si O O O Si O O O Si Si O O Si O O O Si O Si O O Si O O O O O Si O Si O Si Si O O Si Si Si O O O O O Si O O O O Si Si O O O O Hf Hf O Hf O O Hf O Hf O O Hf Hf O Hf O Hf O O O O O O Hf O O O O O Hf O Hf O O Hf Hf O O Hf O O O O O O O O O Hf O O O O Hf O O Hf Hf Hf O O Hf O Hf Hf O O O O O Hf O Pa La Pa Pa O Pa O La O La O O O O O La O O O O O O O O", "tags": "100001000111110101000100000111101001000111011101100111001001000100101010111212121111222121222211111122111121212122212122121122121111222222221122111111111111111111111111", "positions_angstrom": [[5.286, 4.366, 10.454], [2.27, 1.735, 8.666], [4.449, 5.534, 6.468], [8.019, 7.15, 5.476], [8.524, 3.012, 6.7], [2.16, 6.489, 11.072], [5.318, 6.712, 5.727], [0.569, 9.319, 8.916], [6.514, 10.289, 7.966], [2.766, 0.715, 9.828], [2.923, 9.171, 14.093], [6.043, 8.703, 10.236], [0.474, 1.019, 11.706], [8.87, 9.837, 13.297], [6.81, 8.898, 8.783], [5.041, 5.084, 15.455], [5.598, 1.404, 6.103], [8.344, 9.035, 9.386], [6.651, 0.181, 6.368], [6.735, 7.722, 7.673], [9.37, 0.597, 8.119], [3.034, 10.342, 12.991], [8.494, 4.187, 7.813], [1.124, 5.967, 8.591], [9.398, 8.479, 7.166], [2.342, 7.92, 7.444], [1.857, 1.486, 7.078], [9.938, 3.478, 10.421], [3.952, 1.191, 10.78], [2.91, 7.628, 13.473], [7.438, 1.707, 14.853], [7.057, 4.287, 8.513], [1.352, 8.769, 18.821], [2.818, 5.676, 6.374], [5.484, 4.293, 8.858], [9.327, 8.542, 14.156], [4.62, 2.615, 6.601], [8.17, 0.663, 5.931], [8.886, 5.684, 7.396], [6.234, 8.976, 11.872], [1.662, 9.262, 15.112], [7.863, 9.264, 12.138], [1.88, 10.378, 6.846], [5.959, 7.7, 12.833], [10.034, 1.913, 10.769], [0.9, 5.905, 10.183], [4.791, 5.529, 8.063], [2.157, 6.342, 12.69], [5.529, 10.369, 12.317], [1.972, 9.331, 8.079], [1.638, 6.504, 7.125], [8.866, 4.035, 11.528], [0.61, 1.902, 15.808], [8.618, 3.858, 13.173], [9.27, 1.555, 6.796], [6.573, 7.714, 6.054], [0.808, 4.318, 10.628], [0.367, 1.914, 6.519], [4.869, 4.063, 5.868], [4.214, 2.253, 13.093], [4.868, 2.918, 8.202], [9.285, 6.987, 6.514], [3.149, 9.836, 9.071], [7.634, 5.138, 13.381], [9.59, 3.572, 8.841], [6.321, 9.27, 5.581], [4.202, 0.824, 12.361], [9.541, 9.507, 8.422], [1.546, 0.307, 10.791], [3.066, 2.214, 6.281], [10.033, 6.643, 10.552], [0.346, 6.641, 6.123], [4.699, 4.731, 20.384], [8.546, 4.672, 20.342], [3.269, 9.696, 17.326], [3.051, 0.858, 22.987], [6.527, 0.68, 20.874], [8.3, 9.95, 22.508], [4.87, 9.855, 20.407], [6.549, 7.545, 24.522], [1.576, 0.253, 16.704], [5.257, 5.418, 18.545], [1.326, 6.265, 18.695], [6.325, 1.915, 19.101], [10.05, 6.106, 22.998], [3.046, 4.732, 24.472], [8.304, 3.441, 24.095], [4.291, 8.03, 19.77], [4.802, 8.693, 24.093], [7.424, 7.206, 15.604], [1.302, 7.222, 22.706], [4.799, 1.977, 22.702], [4.801, 7.224, 22.704], [3.048, 9.982, 24.455], [9.988, 7.489, 16.977], [8.269, 9.953, 20.305], [10.119, 10.441, 12.513], [9.957, 0.782, 20.852], [6.484, 9.648, 16.231], [9.991, 8.828, 20.436], [10.049, 7.544, 24.521], [3.05, 6.105, 22.998], [3.04, 0.242, 20.793], [1.376, 4.899, 20.143], [5.258, 0.196, 18.597], [7.718, 3.36, 19.16], [6.55, 6.108, 22.996], [4.843, 0.512, 16.525], [10.054, 2.292, 24.515], [6.518, 5.752, 20.802], [8.3, 8.696, 24.093], [5.461, 7.671, 17.494], [8.305, 4.7, 22.516], [1.304, 1.976, 22.696], [1.296, 9.948, 22.508], [5.187, 2.497, 17.444], [6.553, 9.988, 24.465], [10.288, 3.712, 19.759], [4.806, 9.949, 22.509], [10.055, 4.734, 24.473], [1.107, 10.284, 20.223], [3.05, 2.288, 24.522], [6.63, 8.636, 20.546], [0.638, 6.421, 13.272], [4.796, 4.698, 22.516], [4.8, 3.441, 24.097], [10.176, 6.048, 20.808], [6.551, 4.735, 24.466], [3.091, 7.92, 18.212], [6.561, 7.176, 19.157], [10.097, 7.395, 19.059], [3.05, 5.769, 20.941], [8.299, 7.225, 22.704], [10.052, 0.857, 22.989], [6.55, 2.294, 24.518], [1.301, 8.692, 24.093], [6.55, 0.859, 22.99], [3.053, 7.542, 24.524], [10.05, 9.986, 24.464], [8.302, 1.976, 22.702], [8.358, 6.112, 18.974], [1.953, 4.411, 16.006], [1.303, 3.44, 24.094], [1.301, 4.696, 22.513], [5.45, 7.426, 15.412], [9.61, 2.197, 17.896], [1.625, 3.054, 14.448], [4.006, 4.338, 17.086], [10.011, 10.304, 16.834], [8.47, 9.026, 16.394], [7.619, 2.597, 13.461], [1.038, 6.745, 15.56], [5.117, 2.884, 20.303], [5.245, 4.26, 12.678], [1.24, 1.967, 12.758], [8.039, 0.708, 18.748], [1.187, 0.969, 18.569], [2.887, 4.985, 13.222], [8.179, 8.53, 18.599], [8.862, 6.856, 12.407], [5.885, 1.425, 15.067], [2.966, 4.068, 18.959], [8.169, 2.296, 16.13], [4.298, 9.275, 14.97], [3.205, 6.772, 16.553], [3.091, 1.465, 15.927], [8.209, 0.29, 14.406], [10.031, 3.853, 13.963]]}, "structure_after_r2SCAN": {"cell_angstrom": [10.5, 10.5, 30.0], "elements": "O O Si O O O O O O Si Si O Si Si Si O O O Si O O O Si O O O Si Si O O Si O O O Si O Si O O Si O O O O O Si O Si O Si Si O O Si Si Si O O O O O Si O O O O Si Si O O O O Hf Hf O Hf O O Hf O Hf O O Hf Hf O Hf O Hf O O O O O O Hf O O O O O Hf O Hf O O Hf Hf O O Hf O O O O O O O O O Hf O O O O Hf O O Hf Hf Hf O O Hf O Hf Hf O O O O O Hf O Pa La Pa Pa O Pa O La O La O O O O O La O O O O O O O O", "tags": "100001000111110101000100000111101001000111011101100111001001000100101010111212121111222121222211111122111121212122212122121122121111222222221122111111111111111111111111", "positions_angstrom": [[5.303, 4.404, 10.456], [2.27, 1.735, 8.666], [4.449, 5.534, 6.468], [8.019, 7.15, 5.476], [8.524, 3.012, 6.7], [2.165, 6.577, 11.028], [5.318, 6.712, 5.727], [0.569, 9.319, 8.916], [6.514, 10.289, 7.966], [2.758, 0.721, 9.808], [2.864, 9.27, 13.997], [6.017, 8.774, 10.237], [0.458, 1.069, 11.649], [8.829, 10.039, 13.209], [6.81, 8.898, 8.783], [5.085, 5.382, 15.202], [5.598, 1.404, 6.103], [8.343, 9.018, 9.387], [6.651, 0.181, 6.368], [6.735, 7.722, 7.673], [9.37, 0.597, 8.119], [2.964, 10.422, 12.878], [8.494, 4.187, 7.813], [1.124, 5.967, 8.591], [9.398, 8.479, 7.166], [2.342, 7.92, 7.444], [1.857, 1.486, 7.078], [9.928, 3.55, 10.415], [3.908, 1.29, 10.742], [2.946, 7.73, 13.391], [7.44, 1.963, 14.737], [7.057, 4.287, 8.513], [1.407, 9.037, 18.72], [2.818, 5.676, 6.374], [5.484, 4.293, 8.858], [9.17, 8.726, 14.087], [4.62, 2.615, 6.601], [8.17, 0.663, 5.931], [8.886, 5.684, 7.396], [6.202, 9.179, 11.842], [1.606, 9.343, 15.012], [7.808, 9.546, 12.04], [1.88, 10.378, 6.846], [5.985, 7.943, 12.881], [9.958, 1.99, 10.81], [0.915, 5.945, 10.17], [4.791, 5.529, 8.063], [2.139, 6.466, 12.645], [5.476, 10.551, 12.29], [1.972, 9.331, 8.079], [1.638, 6.504, 7.125], [8.845, 4.207, 11.445], [0.609, 2.091, 15.669], [8.668, 4.086, 13.095], [9.27, 1.555, 6.796], [6.573, 7.714, 6.054], [0.814, 4.364, 10.632], [0.367, 1.914, 6.519], [4.869, 4.063, 5.868], [4.065, 2.395, 13.051], [4.868, 2.918, 8.202], [9.285, 6.987, 6.514], [3.149, 9.836, 9.071], [7.738, 5.394, 13.34], [9.59, 3.572, 8.841], [6.321, 9.27, 5.581], [4.119, 0.957, 12.323], [9.541, 9.507, 8.422], [1.498, 0.345, 10.719], [3.066, 2.214, 6.281], [10.058, 6.718, 10.481], [0.346, 6.641, 6.123], [4.71, 5.069, 20.176], [8.562, 5.01, 20.109], [3.257, 9.912, 17.187], [3.065, 1.238, 22.75], [6.534, 1.048, 20.621], [8.315, 10.329, 22.271], [4.877, 10.21, 20.188], [6.564, 7.924, 24.284], [1.554, 0.426, 16.547], [5.303, 5.728, 18.331], [1.31, 6.554, 18.426], [6.332, 2.252, 18.819], [10.065, 6.485, 22.761], [3.061, 5.111, 24.235], [8.318, 3.82, 23.857], [4.294, 8.369, 19.644], [4.816, 9.072, 23.855], [7.435, 7.397, 15.709], [1.316, 7.601, 22.469], [4.814, 2.356, 22.464], [4.816, 7.603, 22.466], [3.063, 10.362, 24.218], [10.017, 7.798, 16.82], [8.272, 10.3, 20.09], [10.162, 10.435, 12.438], [9.973, 1.147, 20.596], [6.457, 9.79, 15.918], [9.988, 9.18, 20.256], [10.064, 7.923, 24.284], [3.065, 6.484, 22.761], [3.065, 0.618, 20.571], [1.41, 5.232, 19.918], [5.294, 0.49, 18.347], [7.752, 3.664, 18.964], [6.564, 6.488, 22.758], [4.821, 0.689, 16.31], [10.069, 2.671, 24.278], [6.53, 6.108, 20.576], [8.315, 9.075, 23.856], [5.372, 8.034, 17.372], [8.32, 5.08, 22.278], [1.319, 2.355, 22.459], [1.311, 10.327, 22.271], [5.129, 2.77, 17.182], [6.567, 10.367, 24.227], [10.312, 4.069, 19.524], [4.82, 10.328, 22.272], [10.07, 5.113, 24.235], [1.134, 10.604, 20.041], [3.065, 2.668, 24.284], [6.64, 8.99, 20.337], [0.63, 6.615, 13.234], [4.811, 5.077, 22.278], [4.814, 3.82, 23.859], [10.204, 6.4, 20.582], [6.566, 5.114, 24.229], [3.148, 8.148, 18.074], [6.568, 7.52, 18.952], [10.114, 7.734, 18.894], [3.057, 6.159, 20.7], [8.314, 7.604, 22.467], [10.067, 1.236, 22.751], [6.565, 2.674, 24.28], [1.315, 9.071, 23.856], [6.565, 1.238, 22.752], [3.068, 7.921, 24.287], [10.064, 10.365, 24.226], [8.316, 2.355, 22.464], [8.372, 6.44, 18.762], [2.054, 4.515, 15.883], [1.318, 3.82, 23.857], [1.315, 5.076, 22.276], [5.513, 7.684, 15.266], [9.665, 2.465, 17.754], [1.7, 3.15, 14.299], [4.054, 4.655, 16.908], [10.022, 10.538, 16.715], [8.484, 9.296, 16.251], [7.592, 2.872, 13.36], [1.047, 6.809, 15.557], [5.148, 3.233, 20.032], [5.269, 4.349, 12.684], [1.238, 2.006, 12.691], [8.029, 1.008, 18.497], [1.238, 1.246, 18.367], [2.837, 5.084, 13.158], [8.198, 8.853, 18.417], [8.864, 7.081, 12.256], [5.892, 1.62, 14.878], [3.014, 4.428, 18.803], [8.106, 2.587, 16.025], [4.241, 9.44, 14.851], [3.266, 6.881, 16.463], [3.06, 1.555, 15.64], [8.29, 0.59, 14.296], [10.101, 3.991, 13.833]]}, "run_times": ["melt and quench of 2 cells with the learned potential PET-MAD, 64 runs (168 atoms): 1,933 to 6,230 s each on 4 vCPUs (AMD EPYC, Intel Xeon).", "r²SCAN relaxation, 128 runs (168 atoms): 371 to 2,107 s each on 16 vCPUs (AMD EPYC, Intel Xeon).", "HSE06 single point, 4 runs (168 atoms): 621 to 896 s each on 16 vCPUs (AMD EPYC, Intel Xeon)."]}